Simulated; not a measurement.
{"formula": "NiS", "space_group": "P6_3/mmc", "property": "the elastic constants, and the bulk, shear and Young's moduli", "method": {"name": "small strains, starting from the crystal as relaxed in revTPSS", "program": "VASP 6.6.1", "run_in": "revTPSS", "as_run": ["VASP strained the relaxed crystal, in revTPSS."], "in_general": "The cell is strained slightly along each independent direction, its atoms are relaxed, and the elastic constants are read from the stresses, in the ground state's own method and magnetic order. The moduli are Hill's means for a dense polycrystal at 0 K. They say how a perfect crystal gives at first, and nothing of when it yields or breaks. Our DFT code, VASP or ABINIT gives the forces and stresses, and our own scripts fit the constants to them. Outside our DFT code they also relax the atoms, and they correct VASP's stress for its cutoff.", "caveats": ["The ground state's runs didn't search the filling of the open d or f shell, so a state of lower energy, perhaps with a gap, may have been missed."]}, "notes": ["VASP strained the relaxed crystal, in revTPSS."], "caution": "Some of these results are doubtful; see the notes after them.", "structure": {"cell": {"a": 3.443, "c": 5.22}, "sites": [["Ni", "2a", 0, 0, 0], ["S", "2c", "1/3", "2/3", 0.25]], "relaxed_in": "revTPSS", "starting_structure": "a measured one from the Crystallography Open Database"}, "values": {"bulk_modulus_in_GPa": null, "shear_modulus_in_GPa": null, "Young's_modulus_in_GPa": null}, "notes_on_the_results": {"notes": ["Stiffness: no reliable result. A strained cell lies 2.4 meV per atom lower than it would if its stress were linear in the strain, so the stresses give no reliable elastic constants. That can happen where a strain lets an open shell's orbitals or spins settle into another state, or where the crystal is near an instability.", "A linear fit to the stresses all the same gives, in GPa, C₁₁ = 178, C₁₂ = 97.0, C₁₃ = 80.0, C₃₃ = 184, C₄₄ = 31.9 (atoms relaxed under strains of about 2%, x along a and y in the plane of a and b). Hill's mean of those gives a bulk modulus of 117 GPa and a shear modulus of 39.0 GPa. These numbers may be far off, and don't count as results."]}, "run_times": {"this_calculation": ["The learned potential PET-OMat, finite-difference Hessian to precondition DFT's relaxation, 5 runs (4 atoms): 1 to 11 s each on 4 vCPUs (AMD EPYC), summing to 25 s.", "VASP, revTPSS relaxation in a fixed cell for the elastic constants, 5 runs (4 atoms, 6,174 k-points, spin-polarised): from 4.0 min (1 step) to 54 min (3 steps) on 32 vCPUs, summing to 1.8 h.", "Together these used 56 vCPU-hours."]}}